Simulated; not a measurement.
{"film": "amorphous In–Sb oxide (In:Sb = 5:1)", "defect": "one added H", "series": "Added H atoms in amorphous In–Sb oxide (In:Sb = 5:1), from site to site", "method": "Plane-wave PAW DFT in our DFT code, at the one k-point (¼, ¼, ¼) and at the film's own fixed lattice. r²SCAN found the structures, with the middle of a smooth cutoff at 330 eV in the searches and then at 540 eV. HSE06, DD-PBE0 and HISS are single points at those structures, at 510 eV. DD-PBE0 has 1/ε∞ = 0.25 of exact exchange, by the film's calculated ε∞, and HISS is a double range-separated hybrid. An even number of electrons was relaxed without spin, and then tested for a lower magnetic state in r²SCAN, but in the hybrids only at saddles with a narrow gap. \"HSE06, relaxed\" is no single point, but has each structure converged again in HSE06. At each charge DFT relaxed starting structures about the site, and for a full shell that stayed there a learned potential proposed more. The lowest form at the site was taken, which needn't be the lowest in the cell. Where hops were searched, it then settled, step by step, into any lower minimum that it reaches with its electrons kept, either over less than 0.2 eV or, if that minimum is no hop away, by a way no higher than its lowest hop. Values are for the settled form unless they say otherwise. H was searched throughout one sphere, of radius 3.5 Å about an O, so its forms lie at different places. At +1 it's a hydroxyl. At −1 it was searched as H⁻ on metal, and separately as a hydroxyl beside two electrons that metals trap within 4.2 Å of the H, and a level takes the lower of those in each method unless it says otherwise. That second search mostly began by drawing two metals together as the O between them made way, or by making room for a lone pair on any Sn, Sb or Ge. It had no learned potential, hops or settling, so how fast its form arises is unknown, and charge 0 wasn't started from it. A hop moves an O or H by over 1.5 Å to another site, or changes what an H is bonded to. It keeps any trapped electrons at every minimum and saddle on its way, and in r²SCAN has a barrier back of at least 0.15 eV. Its barrier is r²SCAN's highest saddle over the start, with no zero-point energy or correction for images. Where it has several, those within 0.1 eV of that one were tested too, and some lower ones, as where its prefactor is large. Its rate adds the waiting time over any of them that lengthens the wait by a quarter or more in some method. An untested one may still be the slowest. A rate is along that one way, and counts no time in any minimum but the start. A hop's end may fall further. A single hop may be undone, so these aren't the activation energies of diffusion. Climbing-image nudged elastic bands (NEBs) ran towards the likeliest neighbouring minima. A saddle was sought at each hump, and any that converged was relaxed down both sides, until saddles, or NEBs with no hump, joined the two ends, or a few rounds had run. The lowest hops found are given, with each sort of end in turn. Rates are from harmonic transition-state theory with quantum modes and no thermal expansion, times Skodje and Truhlar's tunnelling factor for a parabolic barrier. A prefactor is one saddle's rate divided by exp(−barrier/kT), so it includes the zero-point energy, which the barrier leaves out. Every method's rate has r²SCAN's prefactor, in which any other mode within 15 cm⁻¹ of zero counts as 15. The modes are the whole cell's, at the lower cutoff. Structures and charges are r²SCAN's. A metal counts as bonded to O and to H within 2.65 and 2.45 Å for In and 2.55 and 2.25 Å for Sb. A bond to O is broken or made if it passes that by 0.15 Å on both sides. Coordinates are in Å from the O, the vacant site, the H or the middle of two H.", "film's_making": "The film is modelled by 6 cubic and periodic cells of 160 atoms, with no surface and no hydrogen of their own. They're fully oxidised (In at +3, Sb at +5), so no cation dopes them, and they have no carriers. A learned potential cooled each from a melt, at 30 K/ps from 1,900 to 700 K, at no pressure. Its cations began mixed at random, and cells so small can't show whether they would separate. 4 more of this film's cells were dropped for an O–O bond. r²SCAN relaxed the cells to zero pressure, though a cube keeps a shear stress, mostly of 1 to 2 GPa, and aged them: it put a vacancy (neutral, and +2) or a proton at each O, or a hydride beside each metal atom, relaxed, undid that and relaxed again, and kept forms that were over 0.04 eV lower with no O–O or metal–metal bond. A wider search can still find lower ones. A sputtered or ALD film isn't made so, and its structure may differ.", "known_errors": "A random sample of defects was repeated, across some tens of amorphous oxides of In or Sn with various other cations. At the same structures, 55 r²SCAN barriers differed in VASP by 0.04 eV (root mean square; 5% of their mean). Against the RPA at the same structures, 227 barriers differed by 14% of their mean in r²SCAN, 8% in HSE06, 7% in DD-PBE0 and 18% in HISS (root mean squares). On average r²SCAN's were 7% lower, and HISS's 7% higher. The following tests are of the same methods in amorphous In–Ga–Zn oxides, and not in this film. At 34 sites r²SCAN's search was repeated with twice the effort and another seed. Of their 50 lowest barriers, 37 stayed within 0.05 eV. The rest moved by a median of 24%, and three several-fold, mostly as the defect began in another form. At the full cutoff and with opposite finite differences, 12 hops' r²SCAN prefactors moved by 0.08 of a decade (root mean square; 20%), but the harmonic approximation itself wasn't tested. Converged again in cells eight times as large, in r²SCAN at the lower cutoff, 61 barriers moved by 0.10 eV (root mean square; 12% of their mean), and most where the defect rearranges the film widely. Nine more had saddles whose filled level lay over r²SCAN's conduction edge or within 0.3 eV of it, and at least four of those ionised. Even with their electrons kept at the defect, the nine fell by 25% on average (17% in HSE06 at those structures), and two by over 75%. ", "lab_check": "Nothing that this method gives for defects in this film has been checked against measurements. Against six measured amorphous oxides with Sn or Mg, HSE06's gaps were on average 31% too narrow, and HISS's and DD-PBE0's 12 and 15% off (root mean squares). What follows is of the same method in oxides of In, Ga and Zn alone. We found no measurement of single hops in a film, or of H⁻'s, so only H⁺'s long-range diffusion was tested. For H⁺ in crystalline In₂O₃, HSE06's diffusivity at 450 °C was 6 times the measured one, within our bar of 30 times, but its activation energy was 44% (0.21 eV) too high, which misses our bar of 25%. In amorphous InGaZnO₄, HSE06's diffusivity (a geometric mean of eight cells) was off from four measured ones by a factor of 12 (from the logarithms' root mean square), within the bar of 30, being about 12 times too low at 100 °C and 19 times too high at 400. Its activation energy was 54% (0.44 eV) over the slope through those four, which misses the bar of 25%, and the other methods' were 46 to 68% over. The search was widened after the first comparison, in which HSE06 had a factor of 14 and 61%. The four are from one study, by way of a later paper's figure, of films rich in H whose ratio we took to be 1:1:1, and don't lie on one line: deuterium's slope up to 200 °C is 0.89 eV, and H's from 300 °C is 1.29. In crystalline ZnO, where we set no bar as measured slopes disagree, HSE06's diffusivity at 300 °C was about 85 times two measured ones, which traps may lower. Models of films' anneals and transistors' drift that were built on like calculations have missed their tests against measurements.", "cell": {"atoms": "In50 Sb10 O100", "side_Å": 12.94, "film's_density_g/cm³": 6.74}, "site": "cell 6, site 68, an O that was chosen at random, apart from its cell's others", "charges": [{"charge": "+1", "start": {"hydrogen_is": "a hydroxyl", "hydrogen": [{"nearest_O_Å": 0.971, "next_O_Å": 2.39, "between_those_O_Å": 2.84, "nearest_O's_metals": "In at 2.19 Å (5 O), In at 2.26 Å (5 O), In at 2.27 Å (6 O)", "Bader_charge_e": 0.57}]}, "search": "17 relaxations at neighbouring places, 27 NEBs and 34 saddles", "hops": [{"hop": "the proton moves to another O", "saddles_on_the_way": 2, "at_the_highest": "H turns on its O", "H_moves_Å": [2.44], "film's_change": {"furthest_move": "In by 0.67 Å", "move_over_0.5_Å": "1 In", "bonds_broken": "1 In–O", "bonds_made": "1 In–O"}, "saddle": {"its_unstable_mode_moves_most": "H", "hydrogen": [{"nearest_O_Å": 0.971, "next_O_Å": 2.03, "between_those_O_Å": 2.72, "nearest_O's_metals": "In at 2.11 Å (5 O), In at 2.24 Å (6 O), In at 2.52 Å (6 O)", "Bader_charge_e": 0.59}], "atoms_within_3.5_Å_of_the_moving_H_xyz": "H 0.00 0.00 0.00; O 0.89 -0.22 -0.33; O -1.63 0.42 -1.14; In -0.84 -1.75 -1.33; O -1.18 -2.00 0.69; In 1.90 1.62 -0.18; O 0.12 2.70 -0.75; O 1.05 2.18 1.76; In -2.07 -0.75 2.06; In 2.60 -1.60 -0.77; O -1.93 1.36 2.14; O -0.07 -1.10 3.08; In -0.99 2.92 1.11; In -1.10 1.98 -2.37; In 0.23 -2.97 1.78; O 1.01 -3.02 -1.43", "imaginary_wavenumber_cm⁻¹": 451}, "end": {"hydrogen_is": "a hydroxyl", "hydrogen": [{"nearest_O_Å": 0.981, "next_O_Å": 1.87, "between_those_O_Å": 2.84, "nearest_O's_metals": "In at 2.11 Å (5 O), In at 2.20 Å (6 O)", "Bader_charge_e": 0.59}]}, "end_over_the_start_eV": {"r²SCAN": 0.03, "HSE06": 0.06, "DD-PBE0": 0.06, "HISS": 0.14, "HSE06, relaxed": 0.07}, "barrier_eV": {"r²SCAN": 0.37, "HSE06": 0.47, "DD-PBE0": 0.46, "HISS": 0.6, "HSE06, relaxed": 0.47}, "barrier's_range_across_methods": {"eV": 0.24, "percent_of_their_mean": 50}, "repeats": [{"method": "Exact exchange with RPA correlation in our DFT code, on r²SCAN's orbitals, with a screening cutoff of 200 eV and at the same k-point and structures. The program warns of so coarse a mesh, but in one InGaZnO₄ cell a 2×2×2 one moved a level and two barriers by under 0.01 eV (about 1% of a barrier).", "barrier_eV": 0.48}], "zero-point_change_eV": -0.08, "other_saddles_that_slow_it": [{"over_r²SCAN's_highest_eV": {"r²SCAN": -0.01, "HSE06": 0.01, "DD-PBE0": 0.02, "HISS": 0.08}, "imaginary_wavenumber_cm⁻¹": 823, "zero-point_change_eV": -0.19, "prefactor_THz": {"100 °C": 5200.0, "250 °C": 1400.0, "400 °C": 700.0}}], "rates": {"100 °C": {"prefactor_THz": 180.0, "log10_of_the_rate_per_second": {"r²SCAN": 9.3, "HSE06": 7.9, "DD-PBE0": 7.9, "HISS": 6.0, "HSE06, relaxed": 7.9}, "range_in_decades": 3.3, "H's_rate_over_D's": 1.6}, "250 °C": {"prefactor_THz": 130.0, "log10_of_the_rate_per_second": {"r²SCAN": 10.6, "HSE06": 9.6, "DD-PBE0": 9.6, "HISS": 8.1, "HSE06, relaxed": 9.5}, "range_in_decades": 2.4, "H's_rate_over_D's": 1.5}, "400 °C": {"prefactor_THz": 110.0, "log10_of_the_rate_per_second": {"r²SCAN": 11.3, "HSE06": 10.5, "DD-PBE0": 10.5, "HISS": 9.3, "HSE06, relaxed": 10.4}, "range_in_decades": 1.9, "H's_rate_over_D's": 1.5}}, "notes": ["Its rates, and H's over D's (in r²SCAN), count the other saddle given too, while the barrier and the prefactor beside them are those of r²SCAN's highest alone. A height over it is from single points at both saddles, as the search left them, with spin tested only at a narrow gap. Relaxed HSE06 takes HSE06's."]}, {"hop": "the proton moves to another O", "saddles_on_the_way": 1, "H_moves_Å": [1.21], "film's_change": {"furthest_move": "In by 0.73 Å", "move_over_0.5_Å": "1 In", "bonds_broken": "3 In–O", "bonds_made": "2 In–O"}, "saddle": {"its_unstable_mode_moves_most": "H", "hydrogen": [{"nearest_O_Å": 1.219, "next_O_Å": 1.25, "between_those_O_Å": 2.41, "nearest_O's_metals": "In at 2.13 Å (5 O), In at 2.16 Å (5 O), In at 2.29 Å (6 O)", "Bader_charge_e": 0.6}], "atoms_within_3.5_Å_of_the_moving_H_xyz": "H 0.00 0.00 0.00; O -0.36 0.79 -0.86; O 0.60 -1.01 0.44; In 1.46 -0.43 -1.54; In -1.33 -1.96 1.04; O 1.41 1.24 2.00; O -2.65 -0.76 0.12; O -1.20 0.19 2.49; In -2.22 0.10 -1.73; In 1.06 -0.67 2.57; O 2.30 1.52 -0.81; In 0.52 2.72 -0.88; O 0.38 -2.18 -2.00; In -0.48 2.21 2.58", "imaginary_wavenumber_cm⁻¹": 1068}, "end": {"hydrogen_is": "a hydroxyl", "hydrogen": [{"nearest_O_Å": 0.993, "next_O_Å": 1.78, "between_those_O_Å": 2.62, "nearest_O's_metals": "In at 2.23 Å (6 O), In at 2.29 Å (6 O), In at 2.29 Å (6 O)", "Bader_charge_e": 0.6}]}, "end_over_the_start_eV": {"r²SCAN": 0.38, "HSE06": 0.33, "DD-PBE0": 0.33, "HISS": 0.31, "HSE06, relaxed": 0.31}, "barrier_eV": {"r²SCAN": 0.6, "HSE06": 0.6, "DD-PBE0": 0.61, "HISS": 0.69, "HSE06, relaxed": 0.59}, "barrier's_range_across_methods": {"eV": 0.1, "percent_of_their_mean": 17}, "zero-point_change_eV": -0.11, "rates": {"100 °C": {"prefactor_THz": 390.0, "log10_of_the_rate_per_second": {"r²SCAN": 6.5, "HSE06": 6.5, "DD-PBE0": 6.4, "HISS": 5.3, "HSE06, relaxed": 6.7}, "range_in_decades": 1.4, "H's_rate_over_D's": 4.8}, "250 °C": {"prefactor_THz": 110.0, "log10_of_the_rate_per_second": {"r²SCAN": 8.3, "HSE06": 8.3, "DD-PBE0": 8.2, "HISS": 7.4, "HSE06, relaxed": 8.4}, "range_in_decades": 1.0, "H's_rate_over_D's": 3.1}, "400 °C": {"prefactor_THz": 58.0, "log10_of_the_rate_per_second": {"r²SCAN": 9.3, "HSE06": 9.3, "DD-PBE0": 9.2, "HISS": 8.6, "HSE06, relaxed": 9.4}, "range_in_decades": 0.8, "H's_rate_over_D's": 2.5}}}, {"hop": "the proton moves to another O", "saddles_on_the_way": 1, "H_moves_Å": [1.74], "film's_change": {"furthest_move": "In by 0.28 Å"}, "saddle": {"its_unstable_mode_moves_most": "H", "hydrogen": [{"nearest_O_Å": 1.249, "next_O_Å": 1.28, "between_those_O_Å": 2.52, "nearest_O's_metals": "In at 2.11 Å (5 O), In at 2.20 Å (6 O), In at 2.23 Å (5 O)", "Bader_charge_e": 0.6}], "atoms_within_3.5_Å_of_the_moving_H_xyz": "H 0.00 0.00 0.00; O 0.70 0.18 1.02; O -0.65 0.03 -1.10; O 0.62 -2.28 -0.10; In 0.08 1.99 -1.43; O 1.89 0.81 -1.39; In 0.98 -1.21 -1.95; In -0.93 1.20 2.14; O -0.74 2.62 0.55; O -1.87 -0.69 2.02; In 2.56 1.10 0.66; In 1.28 -1.76 1.88; In -1.55 -2.56 0.66; In -2.54 -0.76 -2.18; O -3.02 -1.61 -0.38", "imaginary_wavenumber_cm⁻¹": 1289}, "end": {"hydrogen_is": "a hydroxyl", "hydrogen": [{"nearest_O_Å": 0.979, "next_O_Å": 2.12, "between_those_O_Å": 2.72, "nearest_O's_metals": "In at 2.11 Å (5 O), In at 2.21 Å (6 O), In at 2.32 Å (5 O)", "Bader_charge_e": 0.6}]}, "end_over_the_start_eV": {"r²SCAN": 0.28, "HSE06": 0.28, "DD-PBE0": 0.28, "HISS": 0.33, "HSE06, relaxed": 0.27}, "barrier_eV": {"r²SCAN": 0.72, "HSE06": 0.86, "DD-PBE0": 0.86, "HISS": 1.08, "HSE06, relaxed": 0.86}, "barrier's_range_across_methods": {"eV": 0.36, "percent_of_their_mean": 41}, "zero-point_change_eV": -0.14, "rates": {"100 °C": {"prefactor_THz": 750.0, "log10_of_the_rate_per_second": {"r²SCAN": 5.1, "HSE06": 3.3, "DD-PBE0": 3.2, "HISS": 0.3, "HSE06, relaxed": 3.3}, "range_in_decades": 4.8, "H's_rate_over_D's": 7.6}, "250 °C": {"prefactor_THz": 120.0, "log10_of_the_rate_per_second": {"r²SCAN": 7.1, "HSE06": 5.8, "DD-PBE0": 5.8, "HISS": 3.6, "HSE06, relaxed": 5.8}, "range_in_decades": 3.5, "H's_rate_over_D's": 3.7}, "400 °C": {"prefactor_THz": 49.0, "log10_of_the_rate_per_second": {"r²SCAN": 8.3, "HSE06": 7.3, "DD-PBE0": 7.2, "HISS": 5.6, "HSE06, relaxed": 7.3}, "range_in_decades": 2.7, "H's_rate_over_D's": 2.7}}}]}, {"charge": "−1", "start": {"hydrogen_is": "H on metal", "hydrogen": [{"nearest_O_Å": 2.285, "its_metals": "In at 1.85 Å (5 O), In at 1.88 Å (5 O)", "Bader_charge_e": -0.43}]}, "search": "43 relaxations at neighbouring places, 15 NEBs and 22 saddles", "ionising": "It can give electrons to the conduction band, as it becomes a hydroxyl. In r²SCAN the lowest such way found has its top 0.58 eV over the start. That is only an upper bound, and has no rate, since the band lies well over its true edge at this k-point.", "hops": [{"hop": "H moves among the metals", "saddles_on_the_way": 1, "H_moves_Å": [2.43], "film's_change": {"furthest_move": "O by 0.65 Å", "move_over_0.5_Å": "1 O", "bonds_broken": "1 In–O", "bonds_made": "2 In–O"}, "saddle": {"its_unstable_mode_moves_most": "H", "hydrogen": [{"nearest_O_Å": 2.483, "its_metals": "In at 1.95 Å (5 O)", "Bader_charge_e": -0.49}], "atoms_within_3.5_Å_of_the_moving_H_xyz": "H 0.00 0.00 0.00; In -0.92 0.49 1.65; In 1.08 -1.65 -1.48; O 1.14 1.68 -1.42; In -0.87 1.59 -1.77; O 0.77 -0.71 2.35; O -0.74 -2.36 -0.74; O 0.00 2.43 1.08; O -2.35 0.23 -1.24; O -1.91 -1.35 1.77; O -0.36 -0.75 -2.82; In -0.26 -2.59 1.41; In 2.65 -0.62 1.38; O 1.76 -2.47 0.41; Sb 1.67 2.77 0.15; Sb -2.03 -1.60 -2.04; O 2.78 1.43 1.06; O -2.65 1.77 1.43", "imaginary_wavenumber_cm⁻¹": 81}, "end": {"hydrogen_is": "H on metal", "hydrogen": [{"nearest_O_Å": 2.429, "its_metals": "In at 1.89 Å (5 O), In at 1.92 Å (4 O)", "Bader_charge_e": -0.45}]}, "end_over_the_start_eV": {"r²SCAN": 0.34, "HSE06": 0.39, "DD-PBE0": 0.4, "HISS": 0.5, "HSE06, relaxed": 0.38}, "barrier_eV": {"r²SCAN": 0.53, "HSE06": 0.59, "DD-PBE0": 0.59, "HISS": 0.7, "HSE06, relaxed": 0.58}, "barrier's_range_across_methods": {"eV": 0.17, "percent_of_their_mean": 29}, "repeats": [{"method": "Exact exchange with RPA correlation in our DFT code, on r²SCAN's orbitals, with a screening cutoff of 200 eV and at the same k-point and structures. The program warns of so coarse a mesh, but in one InGaZnO₄ cell a 2×2×2 one moved a level and two barriers by under 0.01 eV (about 1% of a barrier).", "barrier_eV": 0.59}], "zero-point_change_eV": -0.08, "rates": {"100 °C": {"prefactor_THz": 130.0, "log10_of_the_rate_per_second": {"r²SCAN": 6.9, "HSE06": 6.1, "DD-PBE0": 6.2, "HISS": 4.6, "HSE06, relaxed": 6.3}, "range_in_decades": 2.3, "H's_rate_over_D's": 1.5}, "250 °C": {"prefactor_THz": 80.0, "log10_of_the_rate_per_second": {"r²SCAN": 8.8, "HSE06": 8.2, "DD-PBE0": 8.2, "HISS": 7.1, "HSE06, relaxed": 8.4}, "range_in_decades": 1.6, "H's_rate_over_D's": 1.3}, "400 °C": {"prefactor_THz": 65.0, "log10_of_the_rate_per_second": {"r²SCAN": 9.8, "HSE06": 9.4, "DD-PBE0": 9.4, "HISS": 8.5, "HSE06, relaxed": 9.5}, "range_in_decades": 1.3, "H's_rate_over_D's": 1.2}}}, {"hop": "H moves among the metals", "saddles_on_the_way": 1, "H_moves_Å": [3.31], "film's_change": {"furthest_move": "O by 1.25 Å", "move_over_0.5_Å": "3 O and 1 In", "bonds_broken": "2 In–O", "bonds_made": "2 In–O"}, "saddle": {"its_unstable_mode_moves_most": "H", "hydrogen": [{"nearest_O_Å": 2.305, "its_metals": "In at 1.76 Å (4 O), In at 2.11 Å (6 O)", "Bader_charge_e": -0.37}], "atoms_within_3.5_Å_of_the_moving_H_xyz": "H 0.00 0.00 0.00; In -0.76 1.58 0.17; In 1.24 0.02 -1.71; O 1.78 -1.45 -0.21; O -0.64 -1.37 -1.75; O 1.12 2.12 -0.71; O -0.11 -0.11 2.52; In 1.70 -1.02 1.82; In 0.21 -2.79 -0.53; O -2.51 0.89 1.11; O -2.24 1.68 -1.36; O 2.38 0.90 2.04", "imaginary_wavenumber_cm⁻¹": 46}, "end": {"hydrogen_is": "H on metal", "hydrogen": [{"nearest_O_Å": 2.253, "its_metals": "In at 1.89 Å (5 O), In at 1.89 Å (5 O)", "Bader_charge_e": -0.43}]}, "end_over_the_start_eV": {"r²SCAN": 0.4, "HSE06": 0.29, "DD-PBE0": 0.28, "HISS": 0.17, "HSE06, relaxed": 0.27}, "barrier_eV": {"r²SCAN": 0.98, "HSE06": 0.99, "DD-PBE0": 1.0, "HISS": 1.09}, "barrier's_range_across_methods": {"eV": 0.11, "percent_of_their_mean": 11}, "zero-point_change_eV": -0.02, "rates": {"100 °C": {"prefactor_THz": 13.0, "log10_of_the_rate_per_second": {"r²SCAN": -0.2, "HSE06": -0.3, "DD-PBE0": -0.3, "HISS": -1.6}, "range_in_decades": 1.5, "H's_rate_over_D's": 1.1}, "250 °C": {"prefactor_THz": 12.0, "log10_of_the_rate_per_second": {"r²SCAN": 3.6, "HSE06": 3.5, "DD-PBE0": 3.5, "HISS": 2.6}, "range_in_decades": 1.1, "H's_rate_over_D's": 1.1}, "400 °C": {"prefactor_THz": 12.0, "log10_of_the_rate_per_second": {"r²SCAN": 5.7, "HSE06": 5.7, "DD-PBE0": 5.6, "HISS": 4.9}, "range_in_decades": 0.8, "H's_rate_over_D's": 1.1}}, "notes": ["At the saddle, a run in relaxed HSE06 failed."]}], "notes": ["It also shifts to and from a neighbouring place, over less than 0.2 eV and with too low a barrier back to count as a hop."]}], "note_on_the_runs": "A run of rough relaxations has up to four, with the time of all and the steps of the longest.", "run_times": ["rough r²SCAN relaxations of a search, in our DFT code, 17 runs (161 atoms): 171 to 1,129 s each on 4 vCPUs (AMD EPYC, Intel Xeon).", "rough r²SCAN bands, with their saddles and descents, in our DFT code, 42 runs (161 atoms): 243 to 7,699 s each on 4 vCPUs (AMD EPYC, Intel Xeon).", "r²SCAN saddle search and single point, in our DFT code, 6 runs (161 atoms): 435 to 714 s each on 8 vCPUs (Intel Xeon).", "single points in HSE06, DD-PBE0, HISS, with the search for lower states, in our DFT code, 10 runs (161 atoms): 656 to 1,105 s each on 16 vCPUs (AMD EPYC, Intel Xeon).", "HSE06 saddle search and single point, in our DFT code, 4 runs (161 atoms): 736 to 1,534 s each on 16 vCPUs (AMD EPYC, Intel Xeon).", "r²SCAN relaxation and single point, in our DFT code, 5 runs (161 atoms): 174 to 385 s each on 8 vCPUs (AMD EPYC, Intel Xeon).", "HSE06 relaxation and single point, in our DFT code, 5 runs (161 atoms): 413 to 1,349 s each on 16 vCPUs (AMD EPYC, Intel Xeon).", "the whole cell's rough r²SCAN force constants, by finite differences, in our DFT code, 8 runs (161 atoms): 172 to 232 s each on one H100.", "single point with r²SCAN, then the RPA, in our DFT code, 4 runs (161 atoms): 90 to 96 s each on one H100.", "single points in r²SCAN, HSE06, DD-PBE0, HISS, with the search for lower states, in our DFT code, 2 runs (161 atoms): 42 to 54 s each on one H100."]}